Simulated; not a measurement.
{"formula": "CdAlSbTe", "space_group": "R3m", "property": "piezoelectric response", "method": {"name": "r²SCAN+rVV10, from the Berry phases and stresses of strained cells, the Born charges and the vibrations at Γ, at 0 K, with the response to a field in r²SCAN", "program": "dft", "known_error": "In our tests of r²SCAN on three crystals like wurtzite, d₃₃ was 2 to 20% from the measured one, and a soft crystal's coefficients, or those whose electrons' and atoms' parts largely cancel, can be much further off."}, "notes": ["The coefficients are the independent ones of one domain, in Voigt's notation, with x along a and y in the plane of a and b. e is for a held strain, and d for a free crystal.", "The values leave out spin–orbit coupling.", "The remaining notes are on the crystal's structure and ground state.", "The gap in r²SCAN+rVV10 is typically 20 to 30% too narrow, by our tests.", "With spin–orbit coupling a gap in r²SCAN+rVV10 is usually too narrow, so it needn't be nearer the real one than the gap without."], "caution": "Some of these results are doubtful; see the notes after them.", "values": {"largest_longitudinal_e_C_per_m2": 0.1, "largest_longitudinal_d_pC_per_N": 1.3, "largest_shear_d_pC_per_N": 1.2, "size_of_hydrostatic_d_pC_per_N": 0.7, "largest_longitudinal_g_mV_m_per_N": 12.4, "largest_thickness_coupling_k2_percent": 0.1, "largest_shear_thickness_coupling_k2_percent": 0.0, "largest_clamped_film_e31f_C_per_m2": 0.03, "largest_harvesting_figure_GPa": 0.0, "e_C_per_m2": {"e15": 0.02, "e22": 0.0, "e31": 0.01, "e33": 0.1}, "d_pC_per_N": {"d15": 1.0, "d22": -0.2, "d31": -0.3, "d33": 1.3}, "elastic_constants_GPa": {"C11": 81.8, "C12": 33.2, "C13": 30.4, "C33": 94.6, "C44": 18.9, "C14": -6.8}}, "structure": {"cell": {"a": 4.44, "c": 22.177}, "sites": [["Cd", "3a", 0, 0, 0], ["Al", "3a", 0, 0, 0.4946], ["Sb", "3a", 0, 0, 0.1249], ["Te", "3a", 0, 0, 0.614]], "relaxed_in": "r²SCAN+rVV10", "starting_structure": "a calculated one from the Materials Project"}, "ground_state": {"method": "r²SCAN+rVV10", "program": "dft", "energy_above_hull_meV_per_atom": 15, "magnetic_order": "none"}, "notes_on_the_results": {"notes": ["The longitudinal e is largest in size along c, at +0.10 C/m². Of that, −0.66 comes from the electrons with the atoms held, and +0.76 from the atoms' shifts.", "A plate's most nearly longitudinal thickness vibration has a coupling k² of up to 0.1%, with the plate's normal along c. Along it, the static permittivity with the cell held is 11.6, and the stiffness against stretching is 95 GPa. A shear thickness vibration's k² is under 0.1% in any cut.", "In a film that its substrate holds in the plane, the transverse coefficient e₃₁,f, which is the charge on its faces for a stretch in the plane, is up to 0.03 C/m² in size, with the film's normal along c. The harvesting figure e₃₁,f²/ε is under 0.1 GPa.", "In size, the largest longitudinal d is 1.3 pC/N, along c. The largest voltage coefficient g of a plate with electrodes on its faces, which is d over the free crystal's permittivity, both along its normal, is 12.4 mV m/N, along c. The largest shear coefficient of any cut is 1.2 pC/N in size, with the field along (x, y, z) = (0.00, 0.79, 0.62), and the shear in a plane that contains the field. The hydrostatic coefficient, which is the polarisation that an equal pressure on all sides gives, is 0.7 pC/N in size. For a field along the polar axis, in whichever sense gives the larger result, the least of the three principal strain coefficients is −0.3 pC/N. That is no further from zero than its error of 0.8 pC/N, so its sign isn't settled.", "The electrons' and the atoms' parts largely cancel, so e and the figures that follow from it are rough."]}, "run_times": {"this_property": ["r²SCAN+rVV10 finite-difference Γ-point phonons with their ground state (4 atoms, 196 k-points): 40 s on 4 vCPUs (Intel Xeon 6975P-C).", "r²SCAN DFPT permittivity and Born charges with their ground state (4 atoms, 196 k-points, 784-point k-mesh for the density and further k-points of its own for the field's response): 1.9 min on 4 vCPUs (Intel Xeon 6975P-C).", "r²SCAN+rVV10 single point with Berry-phase polarisation, 5 runs (4 atoms, 8×8×8 k-mesh): 35 to 61 s each on 4 vCPUs (AMD EPYC), summing to 4.4 min.", "Together these used 28 vCPU-minutes."]}}